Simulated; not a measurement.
{"formula": "K2LaCdF8", "space_group": "Pmmm", "property": "relaxed structure and formation energy", "method": {"name": "r²SCAN", "program": "dft", "known_error": "On oxides and halides in our tests, it missed measured formation enthalpies by 0.07 eV per atom and volumes by 1% on average. Its competing phases and elements may have used any of our builds. Put on one zero, their energies agreed within 0.13 meV per atom in nine of ten, but about one magnetic run in fifty ended in another state."}, "notes": ["A learned potential took the relaxation's first steps, and DFT finished it. No distortion of lower symmetry was looked for, except any that an order of spins or orbitals brings, so the crystal may be unstable against one.", "The hull is built from a list of measured and predicted phases of these elements, in the same method. Most of those were relaxed by a learned potential and then loosely by DFT, which in a few left the potential's cell as it was.", "A label such as F1 counts that element's sites, in the structure's order.", "The formation energy is relative to bcc K, double hcp La, hcp Cd and F₂ molecules.", "Our list of phases has no other structure of this formula, so none was compared.", "Where the moments lie on non-metals, the gap in r²SCAN can be far narrower than a hybrid functional's.", "r²SCAN can choose the wrong magnetic order, or give one to a crystal that really has none."], "caution": "Some of these results are doubtful; see the notes after them.", "values": {"formation_energy_eV_per_atom": -3.087, "energy_above_hull_meV_per_atom": 63, "cohesive_energy_eV_per_atom": 4.23, "band_gap_eV": 0.56, "gap_is_direct": false, "least_direct_gap_eV": 0.62, "density_g_per_cm3": 4.06, "volume_Å3_per_atom": 16.39, "magnetic_order": "ferromagnetic", "kind_of_order_is_decided_in_this_method": false, "net_moment_μB_per_formula_unit": 1.0, "dimensions_of_bonding": 3, "is_polar": false, "nearest_neighbours_Å": {"F–F": 1.98, "Cd–F": 2.27, "La–F": 2.43, "K–F": 2.59}, "neighbours": {"K": "8 F (2 at 2.59, 4 at 2.70 and 2 at 2.77 Å) [distorted KF₈ cube]", "La": "8 F (4 at 2.43 and 4 at 2.50 Å) [LaF₈ cube]", "Cd": "8 F (4 at 2.27 and 4 at 2.35 Å) [distorted CdF₈ cube]", "F1": "2 La at 2.50 Å and 2 K at 2.59 Å", "F2": "1 F at 1.98 Å, 2 Cd at 2.35 Å and 2 K at 2.77 Å", "F3": "1 Cd at 2.27 Å, 1 La at 2.43 Å and 2 K at 2.70 Å"}, "shortest_distances_of_other_pairs_Å": {"K–K": 3.76, "La–Cd": 3.82}, "lowest_mixture_of_other_formulas": [{"formula": "KLaF4", "space_group": "Pnma", "share_of_atoms": 0.5, "formation_energy_eV_per_atom": -4.025, "structure_is_from": "the Materials Project"}, {"formula": "KCdF3", "space_group": "Pnma", "share_of_atoms": 0.208, "formation_energy_eV_per_atom": -2.707, "structure_is_from": "the Materials Project"}, {"formula": "KF3", "space_group": "Pnma", "share_of_atoms": 0.167, "formation_energy_eV_per_atom": -1.571, "structure_is_by_analogy": true}, {"formula": "CdF2", "space_group": "Fm-3m", "share_of_atoms": 0.125, "formation_energy_eV_per_atom": -2.495, "structure_is_from": "the Materials Project"}], "energy_above_that_mixture_meV_per_atom": 63}, "structure": {"cell": {"a": 4.266, "b": 6.038, "c": 7.637}, "sites": [["K", "2q", 0, 0, 0.2537], ["La", "1f", 0.5, 0.5, 0], ["Cd", "1h", 0.5, 0.5, 0.5], ["F", "2m", 0, 0.2854, 0], ["F", "2n", 0, 0.3364, 0.5], ["F", "4v", 0.5, 0.274, 0.2626]], "relaxed_in": "r²SCAN", "before_relaxation": {"source": "a calculated one from the Alexandria database", "space_group": "Pmmm", "cell": {"a": 4.05, "b": 6.303, "c": 7.967}, "sites": [["K", "2q", 0, 0, 0.2581], ["La", "1f", 0.5, 0.5, 0], ["Cd", "1h", 0.5, 0.5, 0.5], ["F", "2m", 0, 0.2838, 0], ["F", "2n", 0, 0.2967, 0.5], ["F", "4v", 0.5, 0.286, 0.2557]]}}, "notes_on_the_results": {"notes": ["The lowest orders that were compared lie within 1 meV per magnetic atom of each other, so in this method the crystal would order only below about 10 K, if at all, unless other pairs of spins couple more strongly.", "Through its 8 F, La shares edges with 2 La and 2 Cd. Through its 8 F, Cd shares edges with 2 La and 2 Cd. That count leaves out K.", "The magnetic order is undecided, since the lowest states are too close to rank with confidence.", "The band gap is indirect, from the zone-boundary point k = (0, 0, 0.5) to the zone-boundary point k = (0, 0.5, 0.5). Both edges of the gap belong to the minority spin. The least direct gap within one spin lies at the zone-boundary point k = (0, 0, 0.5). Here k is in the reciprocal axes of the conventional cell."]}, "run_times": {"relaxation_and_ground_state": ["The learned potential PET-MAD, first guess at the structure, which DFT may not use (12 atoms): 10 s on 4 vCPUs (AMD EPYC).", "r²SCAN single point, 10 runs (12 atoms): from 10 s (96 k-points, light settings) to 47 s (200 k-points, spin-polarised) on 4 vCPUs (Intel Xeon), summing to 4.6 min.", "r²SCAN single point, 25 runs (spin-polarised): from 7 s (24 atoms, 48 k-points, light settings) to 1.8 min (24 atoms, 240 k-points) on 16 vCPUs (Intel Xeon), summing to 7.6 min.", "r²SCAN relaxation, 5 runs (spin-polarised): from 15 s (24 atoms, 48 k-points, 2 steps) to 2.2 min (48 atoms, 48 k-points, 11 steps) on 16 vCPUs (Intel Xeon), summing to 4.5 min.", "r²SCAN single point (12 atoms, 96 k-points, spin-polarised, light settings): 93 s on 4 vCPUs (Intel Xeon).", "r²SCAN single point with band energies, 2 runs (12 atoms, 200 k-points, spin-polarised): 9 s (bands at 23 k-points) and 16 s (bands at 136 k-points) on 16 vCPUs (Intel Xeon).", "Together these used 3.8 vCPU-hours."]}}